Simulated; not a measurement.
{"formula": "Mo3Si", "space_group": "Pm-3n", "property": "the elastic constants, and the bulk, shear and Young's moduli", "method": {"name": "small strains, starting from the crystal as relaxed in PBE", "program": "our DFT code", "run_in": "PBE", "as_run": ["Our DFT code strained the relaxed crystal, in PBE."], "in_general": "The cell is strained slightly along each independent direction, its atoms are relaxed, and the elastic constants are read from the stresses, in the ground state's own method and magnetic order. The moduli are Hill's means for a dense polycrystal at 0 K. They say how a perfect crystal gives at first, and nothing of when it yields or breaks. Our DFT code, VASP or ABINIT gives the forces and stresses, and our own scripts fit the constants to them. Outside our DFT code they also relax the atoms, and they correct VASP's stress for its cutoff."}, "notes": ["Our DFT code strained the relaxed crystal, in PBE."], "structure": {"cell": {"a": 4.906}, "sites": [["Mo", "6c", 0.25, 0, 0.5], ["Si", "2a", 0, 0, 0]], "relaxed_in": "PBE", "starting_structure": "a measured one from the Crystallography Open Database"}, "values": {"bulk_modulus_in_GPa": 250, "shear_modulus_in_GPa": 129, "Young's_modulus_in_GPa": 330}, "notes_on_the_results": {"notes": ["Elastic constants in GPa (atoms relaxed under strains of about 2%): C₁₁ = 466, C₁₂ = 141, C₄₄ = 111.", "A polycrystal, by Hill's mean: bulk modulus 250 GPa, shear modulus 129 GPa, Young's modulus 330 GPa, Poisson's ratio 0.28."]}, "run_times": {"this_calculation": ["Our DFT code, PBE relaxation in a fixed cell for the elastic constants, 2 runs (8 atoms, 14×14×14 k-mesh, 4 steps): 23 to 41 s each on 16 vCPUs."]}}